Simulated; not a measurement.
{"formula": "TiNi4Pt", "space_group": "P6/mmm", "property": "magnetocrystalline anisotropy and orbital moments", "method": {"name": "r²SCAN with spin–orbit coupling, in the projected form, by second variation, summed by tetrahedra", "program": "dft", "known_error": "On 20 ferromagnetic metals in our tests, given their measured structures and orders, it had the measured easy direction for 16 and the anisotropy constant within a factor of two for 10, but another order can reverse its sign. r²SCAN has no unique form for spins that can tilt. On 60 random magnets with small cells, in the DFT code but with smearing, older PAW data and coarser k-meshes, the spin–orbit part in its multicollinear form, which we trust less, differed from the projected form's by a median of 21%, and had the other sign for 6. In the projected form, second variation came within 10% of self-consistent runs for 56 of the 58 of those that had both."}, "notes": ["With so heavy an element, second variation can be a third off a self-consistent result.", "The anisotropy is for 0 K, and includes the dipolar energy. We haven't tested the orbital moments against measurements."], "caution": "The crystal's structure or ground state is in some doubt; see the notes after the results.", "values": {"anisotropy_constant_MJ_per_m3": -0.18, "anisotropy_energy_meV_per_magnetic_atom": -0.021, "easy_plane_at_right_angles_to": "c", "direction_is_clear_of_the_k_point_error": false, "orbital_moments_μB": {"spins along c": {"Ni": 0.032}, "spins along a": {"Ni": 0.033}}}, "structure": {"cell": {"a": 4.055, "c": 5.085}, "sites": [["Ti", "1a", 0, 0, 0], ["Ni", "4h", "1/3", "2/3", 0.2529], ["Pt", "1b", 0, 0, 0.5]], "relaxed_in": "r²SCAN", "starting_structure": "a calculated one from the Alexandria database"}, "ground_state": {"method": "r²SCAN", "program": "dft", "energy_above_hull_meV_per_atom": 100, "magnetic_order": "antiferromagnetic", "kind_of_order_is_decided_in_this_method": false}, "notes_on_the_results": {"notes": ["In the calculated order, spins are parallel out to 2.34 Å, and opposed in all of the Ni–Ni pairs at 2.51 Å and in all at 2.57 Å. The real crystal's pattern can be another.", "Spin–orbit coupling is added to the collinear state by second variation. In r²SCAN the spin moments within atomic spheres are Ni ±0.54 μB.", "The spins come out lying in the plane at right angles to c. Along c they cost 0.021 meV per magnetic atom more, so K = −0.183 MJ/m³, to within about 0.388 from the k-points and how they are summed. K is too near its error, so which direction is easier isn't settled.", "In meV per magnetic atom, the energy along a less that along c is made of +0.073 from spin–orbit coupling in second variation with smearing, −0.088 from removing the smearing and −0.006 from the dipolar fields between the atoms (without a sample's shape). Half the change in each element's spin–orbit energy is Ti +0.000, Ni −0.037, Pt +0.111. That splits what two elements cause together equally between them, and would add up to the first part if second order were exact. The shares leave out what removing the smearing adds, so they are at best a rough guide to which element causes the anisotropy.", "Orbital moments are means over a site's atoms, projected on orthogonalised (Löwdin) atomic orbitals, in second variation, and positive where parallel to the atom's spin.", "The dipolar part is summed over the spin density of the run without spin–orbit coupling. It leaves out each atom's field on itself, taking an atom to be all the points that lie nearest to it.", "In its projected form, r²SCAN sees the spin density only along the direction that is being tested, so a tilt of the spins away from that direction has no exchange field.", "The finest k-mesh has 17,496 points. The directions' energies are summed on it by tetrahedra, which have no smearing but converge more slowly with the k-mesh. The density, the spin and orbital moments and the elements' shares have a Gaussian smearing of 0.1 eV. The PAW data and the cutoff, of 627 eV, are the defaults of the DFT code.", "The remaining notes are on the crystal's structure and ground state.", "The magnetic order is undecided, since the lowest states are too close to rank with confidence. DFT often gives a metal weak moments that the real one lacks, so this one's may not be real."]}, "run_times": {"this_property": ["r²SCAN single point (6 atoms, 648 k-points, spin-polarised): 22 s on 4 vCPUs (Intel Xeon).", "NumPy and SciPy, dipolar sum over the spin density: 5 s on 4 vCPUs (Intel Xeon).", "r²SCAN single point with force-theorem magnetic anisotropy, continued from the converged state, 2 runs (6 atoms, 648 k-points, spin-polarised): 2.5 min (5,184-point k-mesh for the non-self-consistent bands) and 5.6 min (17,496-point k-mesh for the non-self-consistent bands) on 4 vCPUs (Intel Xeon).", "Together these used 34 vCPU-minutes."]}}